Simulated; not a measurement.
{"formula": "CuUCl6", "space_group": "Cm", "property": "refractive index and optical absorption", "method": {"name": "r²SCAN+rVV10 by independent particles, moved to HSE06's gap, without excitons, local fields, phonons or spin–orbit coupling", "program": "dft", "known_error": "We have no test on magnets, and in our tests on 54 other crystals with direct gaps over 1.2 eV, it missed the refractive index measured below the gap by 3% on average."}, "notes": ["Spin–orbit coupling, which is left out, splits a partly filled f shell, and may change the gap and this spectrum markedly.", "The onsets share the error of HSE06's gap. We have no test on such magnets, and in our tests on four magnetic dioxides of actinides HSE06 missed the measured gap by 0.3 eV on average.", "The remaining notes are on the crystal's structure and ground state.", "r²SCAN binds monovalent Cu in halides too weakly against divalent Cu and the metal, by 0.3 to 0.5 eV for each Cu atom in our tests against measurement. So it makes the real CuCl, CuBr and CuI unstable, and halides with less Cu too stable.", "A partly filled 5f shell has several states in r²SCAN, and a calculation can end in one that is up to 0.1 eV per atom above the lowest, with another gap and another ranking of the magnetic orders. In our tests against measurement, r²SCAN bound uranium's fluorides and chlorides too strongly, by 0.06 to 0.24 eV per atom, and most at its highest valences.", "The ground state's moments on uranium are the spins alone, without the orbital moments that spin–orbit coupling brings. The real moments on uranium, and their order, may be quite different, or they may vanish.", "r²SCAN puts the filled 5f levels of uranium too high and the empty ones too low, so the real gap may be much wider than r²SCAN's, as it was by 1.5 to 2 eV in our tests of three dioxides.", "With spin–orbit coupling a gap in r²SCAN+rVV10 is usually too narrow, so it needn't be nearer the real one than the gap without.", "r²SCAN+rVV10 can choose the wrong magnetic order, or give one to a crystal that really has none."], "caution": "The crystal's structure or ground state is in some doubt; see the notes after the results.", "values": {"refractive_index_at_long_wavelengths": 2.07, "electronic_permittivity": 4.27, "refractive_index_at_589_nm": 2.29, "refractive_index_at_589_nm_by_polarisation": {"along b": 2.0, "at 38° from c": 2.3, "at 41° from a": 2.55}, "birefringence_at_long_wavelengths": 0.258, "birefringence_at_589_nm": 0.548, "abbe_number": null, "onset_of_direct_absorption_at_1_per_μm_eV": 2.57, "onset_above_band_gap_eV": 0.03, "onset_of_direct_absorption_at_10_per_μm_eV": 2.61, "direct_absorption_at_589_nm_per_μm": 0, "efficiency_of_an_ideal_solar_cell_0.5_μm_thick_by_direct_absorption_percent": 11.2}, "structure": {"cell": {"a": 6.331, "b": 10.976, "c": 6.046, "beta": 92.71}, "sites": [["Cu", "2a", 0, 0, 0], ["U", "2a", 0.3158, 0, 0.6007], ["Cl", "2a", -0.0379, 0, 0.3662], ["Cl", "2a", 0.6426, 0, 0.8651], ["Cl", "4b", -0.0416, 0.3381, 0.3639], ["Cl", "4b", 0.1493, 0.1638, 0.8481]], "relaxed_in": "r²SCAN+rVV10", "starting_structure": "a guess, made by putting other elements into another crystal's structure, and relaxing or resizing it with learned potentials"}, "ground_state": {"method": "r²SCAN+rVV10", "program": "dft", "energy_above_hull_meV_per_atom": 1, "magnetic_order": "antiferromagnetic", "kind_of_order_is_decided_in_this_method": false}, "notes_on_the_results": {"notes": ["Every transition is moved up by 1.24 eV, which makes the least direct gap 2.55 eV, as in HSE06. That is also its band gap, to within 0.02 eV.", "The transition across r²SCAN+rVV10's least direct gap is forbidden or nearly so: its Kane energy 2|p|²/m is under 0.01 eV. No transition at that point up to 3.0 eV higher has a mean Kane energy of 1 eV. But absorption is strong just above that gap, so the transition across the least direct gap doesn't describe the edge.", "Some polarisation reaches 1 per μm at 2.55 eV, and at 2.71 eV all of them do, a spread of 0.15 eV. The first polarisation lies at 18° from a and the last along b, 90° apart.", "Up to 10 eV, the mean ε₂, smoothed by 0.1 eV, has 6 peaks, of which the lowest in energy and the most prominent are 4.6 at 2.9 eV, 2.8 at 3.6 eV, 2.9 at 6.5 eV and 2.9 at 7.7 eV.", "The mean index rises by 0.6049 from 656 to 486 nm, for an Abbe number of 2.1, which doesn't count, since the crystal absorbs at or near those wavelengths.", "Sunlight (AM1.5G) offers 5.8 mA/cm² above the band gap of 2.54 eV, of which a film 500 nm thick on a mirror, with no reflection at its front, absorbs 5.4. With only the radiative loss of a perfect absorber with that gap, a film's efficiency would be 11.2%.", "In a magnet one shift for all transitions is crude, and those within an ion's own shell, which colour many such crystals, are missing. Local fields would lower the index and the absorption most for light polarised perpendicular to its layers. In our tests on four layered semiconductors, that index less the one within the layers was 0.2 to 0.6 too high, so a large birefringence may be half the real one, and a small one many times too small or of the wrong sign. With uranium, spin–orbit coupling could lower the edge by anything from almost nothing to about 1.2 eV, and no value from this spectrum is corrected for that. If p, d or f levels of uranium form a band edge, spin–orbit coupling mixes them, which can brighten a weak or forbidden transition, though not one that parity forbids, and can shrink the spread between polarisations. r²SCAN+rVV10 misplaces the f levels of uranium, so the transitions from or to them are unreliable.", "The remaining notes are on the crystal's structure and ground state.", "The crystal's relaxation moved far from the starting structure.", "The magnetic order is undecided, since the lowest states are too close to rank with confidence.", "The gap depends on the order: in r²SCAN+rVV10 and on the same k-points, another state, with a net moment of 1.0 μB per formula unit, has a gap that is 0.10 eV narrower."]}, "run_times": {"this_property": ["HSE06 single point with band energies, 2 runs (16 atoms, 24 k-points, bands at 6 k-points, spin-polarised): 6.0 to 18 min each on 16 vCPUs.", "PBEsol+U single point, 2 runs (16 atoms, 12 k-points, spin-polarised): 17 to 30 s each on 4 vCPUs (Intel Xeon).", "PBEsol+U search for the lowest filling of the orbitals (16 atoms, 12 k-points, spin-polarised, light settings): 3.2 min on 4 vCPUs (Intel Xeon).", "r²SCAN+rVV10 single point with independent-particle optics, 2 runs (16 atoms, 96 k-points, spin-polarised): 2.5 min (1 k-point for the optics, 49 empty bands) and 8.4 min (100 empty bands, k·p interpolation between the k-points) on 16 vCPUs.", "Together these used 9.6 vCPU-hours."]}}